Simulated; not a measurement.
{"formula": "Ti3TaSn2C2", "space_group": "P3m1", "property": "optical response and colour of a metal", "method": {"name": "r²SCAN", "program": "dft", "known_error": "In our tests on 21 metals, its reflectance near 633 nm missed the measured one by 4 percentage points in the median, but by 19 to 28 in copper, TiN and AuAl₂, and in an earlier test by 38 in VN."}, "notes": ["The spectrum is that of independent particles, without local fields or spin–orbit coupling. The free electrons' damping isn't calculated, but taken as 0.1 eV. The transitions between bands are smeared by 0.1 eV, and their lifetimes, which would smooth peaks and dips, are left out.", "A reflectance is a flat surface's at normal incidence, and the colour is that of its mirror reflection in daylight. They and ε are means over polarisations. The film is free-standing and has that mean ε, and the sunlight is AM1.5G. The sphere is far smaller than the wavelength, and a value for a range is a mean over photon energy. The dip is the lowest clear local minimum from 390 to 750 nm, and its place is only rough.", "The lowest plasmon is taken as the first energy at which ε₁ rises through zero with an ε₂ under 2, or under 5 if that zero is sharp. The strongest peak of energy loss can lie far higher. Over 8 eV ε₁ often grazes zero, so the plasmon can be many eV wide, and another zero could have counted. Its energy hasn't been tested against measurement.", "The remaining notes are on the crystal's structure and ground state.", "r²SCAN puts grey tin, the reference for Sn, about 0.1 eV per atom too far below white tin, the metal (against the real difference in Mehl et al., arXiv:2010.07168). So a metal's formation energy can be about 0.1 eV too high for each Sn atom, as our fit to measured intermetallics also finds, with a wide scatter. That changes its energy above the hull only where elemental Sn is a competing phase."], "values": {"unscreened_plasma_energy_of_free_electrons_eV": 4.53, "least_unscreened_plasma_energy_over_polarisations_eV": 2.83, "polarisation_of_plasmon_and_onset": "across c", "lowest_plasmon_eV": 16.63, "interband_onset_eV": null, "reflectance_percent": {"450 nm": 47, "550 nm": 45, "633 nm": 45, "650 nm": 47}, "permittivity_at_633_nm": {"ε1": 3.4, "ε2": 15}, "dip_in_reflectance": {"wavelength_nm": 580, "reflectance_percent": 44}, "interband_ε2": {"0.5 eV": 38, "0.75 eV": 44, "1 eV": 33, "1.25 eV": 21, "1.5 eV": 17, "2 eV": 14, "3 eV": 15, "5 eV": 13}, "colour_CIELAB": {"L*": 73, "a*": 0, "b*": -2, "C*": 2}, "sunlight_absorbed_by_an_opaque_piece_percent": 46, "daylight_through_a_10_nm_film_percent": 28, "width_of_hyperbolic_range_eV": 0.0, "absorption_of_a_small_sphere_in_water_um2_per_um3": {"400 to 700 nm": 13, "700 to 1350 nm": 6.6}, "mean_interband_ε2_from_800_to_2500_nm": 31}, "structure": {"cell": {"a": 3.165, "c": 13.833}, "sites": [["Ti", "1a", 0, 0, 0], ["Ti", "1a", 0, 0, 0.3345], ["Ti", "1b", "1/3", "2/3", 0.495], ["Ta", "1b", "1/3", "2/3", 0.8311], ["Sn", "1a", 0, 0, 0.6616], ["Sn", "1b", "1/3", "2/3", 0.1669], ["C", "1c", "2/3", "1/3", 0.4146], ["C", "1c", "2/3", "1/3", 0.9197]], "relaxed_in": "r²SCAN", "starting_structure": "a calculated one from the Open Quantum Materials Database"}, "ground_state": {"method": "r²SCAN", "program": "dft", "energy_above_hull_meV_per_atom": 24, "magnetic_order": "none"}, "notes_on_the_results": {"notes": ["The free electrons' plasma energy is 4.53 eV (5.2 across c and 2.8 along c). The plasmon is given for light polarised across c, where the crystal conducts best. That polarisation's ε₁ first rises through zero at 1.59 eV, but with an ε₂ of 16 that is too damped to count as a plasmon. The lowest zero that is sharp, or has little loss, is the plasmon at 16.63 eV.", "Up to 8 eV, the mean ε₂ of the transitions between bands has a local peak of 47 at 0.8 eV. For light polarised across c, the ε₂ of the transitions between bands is already over 1 at 0.3 eV, the lowest energy that is looked at, so no onset is given. A clear window, in which it stays under 1 just above the plasmon, is looked for only where the plasmon lies under 5 eV.", "The absorption of a small sphere of it in water has no strong, clear peak between 0.5 and 5 eV, but rises to 41 μm² per μm³ by 5 eV. The sphere's plasmon needs ε₁ near −3.5 and a small ε₂.", "From 4.07 eV to 5.24 eV, ε₁ is negative for one polarisation and positive for another, and that is the widest of several such stretches. But to count as hyperbolic it has to be larger in size than ε₂ in both, and no such range is 0.05 eV wide. Within that stretch it comes nearest at 4.62 eV, where ε is −3.7 + 12i across c and 4.3 + 14i along c."]}, "run_times": {"this_property": ["r²SCAN single point with independent-particle optics (8 atoms, 784 k-points, 101 bands, k·p interpolation between the k-points): 1.9 min on 4 vCPUs (AMD EPYC)."]}}